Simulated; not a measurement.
{"formula": "Ba2TiO3(TeO3)", "space_group": "R3", "property": "relaxed structure and formation energy", "method": {"name": "r²SCAN", "program": "dft", "known_error": "On oxides and halides in our tests, it missed measured formation enthalpies by 0.07 eV per atom and volumes by 1% on average. Its competing phases and elements may have used any of our builds. Put on one zero, their energies agreed within 0.13 meV per atom in nine of ten, but about one magnetic run in fifty ended in another state."}, "notes": ["A learned potential took the relaxation's first steps, and DFT finished it. No distortion of lower symmetry was looked for, except any that an order of spins or orbitals brings, so the crystal may be unstable against one.", "The values with spin–orbit coupling rest on a further run, with no atom moved. All the others leave it out.", "The hull is built from a list of measured and predicted phases of these elements, in the same method. Most of those were relaxed by a learned potential and then loosely by DFT, which in a few left the potential's cell as it was.", "In our tests the cohesive energies of 22 transition metals missed by 0.4 eV per atom on average, and a compound carries its elements' errors in proportion.", "A label such as Ba1 counts that element's sites, in the structure's order.", "Our list of phases has no other structure of this formula, so none was compared.", "The gap in r²SCAN is typically 20 to 30% too narrow, by our tests."], "values": {"formation_energy_eV_per_atom": -2.651, "energy_above_hull_meV_per_atom": 102, "cohesive_energy_eV_per_atom": 5.46, "band_gap_eV": 2.71, "gap_is_direct": false, "least_direct_gap_eV": 3.04, "density_g_per_cm3": 5.97, "volume_Å3_per_atom": 15.19, "magnetic_order": "none", "formation_energy_with_spin_orbit_eV_per_atom": -2.644, "band_gap_with_spin_orbit_eV": 2.67, "least_direct_gap_with_spin_orbit_eV": 2.92, "dimensions_of_bonding": 3, "is_polar": true, "nearest_neighbours_Å": {"Ti–O": 1.81, "Te–O": 1.96, "Ba–O": 2.77}, "neighbours": {"Ba1": "12 O at 2.81 to 3.15 Å [BaO₁₂ cuboctahedron]", "Ba2": "12 O at 2.77 to 3.34 Å [BaO₁₂ cuboctahedron]", "Ti": "6 O (3 at 1.81 and 3 at 2.28 Å) [TiO₆ octahedron, uneven bonds, angles 83 to 100°]", "Te": "3 O at 1.96 Å [TeO₃ trigonal pyramid]", "O1": "1 Te at 1.96 Å, 1 Ti at 2.28 Å (Te–O–Ti 169°) and 4 Ba at 2.87 to 3.12 Å", "O2": "1 Ti at 1.81 Å and 4 Ba at 2.77 to 3.34 Å"}, "shortest_distances_of_other_pairs_Å": {"Ba–Ti": 3.61, "Ba–Te": 3.64}, "lowest_mixture_of_other_formulas": [{"formula": "BaTeO3", "space_group": "P2_1/m", "share_of_atoms": 0.5, "formation_energy_eV_per_atom": -2.097, "structure_is_from": "the Materials Project"}, {"formula": "BaTiO3", "space_group": "R3m", "share_of_atoms": 0.5, "formation_energy_eV_per_atom": -3.408, "structure_is_from": "the Materials Project"}], "energy_above_that_mixture_meV_per_atom": 102}, "structure": {"cell": {"a": 5.92, "c": 15.01}, "sites": [["Ba", "3a", 0, 0, 0], ["Ba", "3a", 0, 0, 0.4925], ["Ti", "3a", 0, 0, 0.7446], ["Te", "3a", 0, 0, 0.2422], ["O", "9b", 0.1521, 0.8125, 0.842], ["O", "9b", 0.1506, 0.3578, 0.3545]], "relaxed_in": "r²SCAN", "before_relaxation": {"source": "a calculated one from the Alexandria database", "space_group": "R3", "cell": {"a": 5.982, "c": 15.136}, "sites": [["Ba", "3a", 0, 0, 0], ["Ba", "3a", 0, 0, 0.4935], ["Ti", "3a", 0, 0, 0.7446], ["Te", "3a", 0, 0, 0.2438], ["O", "9b", 0.15, 0.8118, 0.8434], ["O", "9b", 0.151, 0.3573, 0.3545]]}}, "notes_on_the_results": {"notes": ["Through its 12 O, Ba1 shares faces with 6 Ba, 4 Ti and 1 Te, and corners with 12 Ba and 3 Te. Through its 12 O, Ba2 shares faces with 6 Ba and 4 Ti, edges with 3 Te, and corners with 12 Ba. Through its 6 O, Ti shares faces with 8 Ba, and corners with 3 Te. Through its 3 O, Te shares a face with 1 Ba, edges with 3 Ba, and corners with 3 Ba and 3 Ti.", "The formation energy is relative to bcc Ba, ω-Ti (lower in r²SCAN than its usual form), trigonal Te and O₂ molecules.", "No moments survive from a start with parallel spins.", "The band gap is indirect, from the zone-boundary point k = (0, 0, 1.5) to Γ. The least direct gap lies at a point near k = (0.05, 0.04, 1.45). Here k is in the reciprocal axes of the conventional cell."]}, "run_times": {"relaxation_and_ground_state": ["The learned potential PET-MAD, first guess at the structure, which DFT may not use (10 atoms): 18 s on 4 vCPUs (AMD EPYC).", "r²SCAN single point, 3 runs (10 atoms): from 7 s (50 k-points) to 18 s (320 k-points) on 4 vCPUs (AMD EPYC), summing to 37 s.", "r²SCAN relaxation (10 atoms, 4×4×4 k-mesh, 6 steps): 14 s on 4 vCPUs (AMD EPYC).", "r²SCAN single point with band energies, 3 runs (10 atoms, 4×4×4 k-mesh): from 12 s (bands at 30 k-points) to 16 s (bands at 81 k-points) on 4 vCPUs (AMD EPYC), summing to 42 s.", "r²SCAN+SOC single point with band energies (10 atoms, 50 k-points, bands at 10 k-points): 7 s on 16 vCPUs (AMD EPYC).", "Together these used 9.3 vCPU-minutes."]}}